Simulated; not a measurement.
{"formula": "SrAlSn2", "space_group": "P2_1/m", "property": "Bader charges", "method": {"name": "r²SCAN, with Bader's analysis of the density", "program": "our DFT code", "known_error": "In our tests on over 100 crystals, our DFT code's and VASP's mean charges of an element differed by 0.01 e in the median, and by about 0.3 e at most, in perchlorates, where our DFT code's match a calculation with all the electrons."}, "notes": ["Sites are numbered by element in the order of the structure's list, and are given only where an element's atoms differ by 0.05 e or more.", "A Bader charge is not an oxidation state: in a salt it's usually smaller, and in an alloy it also counts how the atoms share the space.", "Our own script averages the atoms' charges, and gives any maximum of the density on a bond between two like atoms of a non-metal or metalloid to those atoms.", "Electrons between the atoms, as in an electride, count as an atom's unless the density has a maximum there.", "The values leave out spin–orbit coupling."], "caution": "The crystal's structure or ground state is in some doubt; see the notes after the results.", "values": {"mean_charges_e": {"Sr": 1.4, "Al": 0.9, "Sn": -1.15}, "charges_of_unlike_sites_e": {"Sn1": -1.09, "Sn2": -1.21}, "mean_basin_volumes_Å3": {"Sr": 21.8, "Al": 16.2, "Sn": 39.1}}, "structure": {"cell": {"a": 5.346, "b": 4.667, "c": 9.682, "beta": 105.75}, "sites": [["Sr", "2e", 0.0792, 0.25, 0.2122], ["Al", "2e", 0.3106, 0.25, 0.6431], ["Sn", "2e", 0.567, 0.25, 0.9257], ["Sn", "2e", 0.7498, 0.25, 0.5116]], "relaxed_in": "r²SCAN", "starting_structure": "a calculated one from the Alexandria database"}, "ground_state": {"method": "r²SCAN", "program": "our DFT code", "energy_above_hull_meV_per_atom": 71, "magnetic_order": "none"}, "notes_on_the_results": {"notes": ["The remaining notes are on the crystal's structure and ground state.", "The crystal's relaxation moved far from the starting structure."]}, "run_times": {"this_property": ["Our DFT code, r²SCAN single point with Bader charges (8 atoms, 378 k-points): 15 s on 16 vCPUs (AMD EPYC)."]}}